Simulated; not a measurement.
{"title": "A matched pair for the selective deposition of Ru: RuCp₂, with no inhibitor, on Ru(0001) and on crystalline HfO₂", "precursor": "RuCp₂ [bis(cyclopentadienyl)ruthenium]", "co-reactant": "H₂ [hydrogen]", "series": ["Selective deposition: each precursor, with no inhibitor, on two surfaces. The first is bare Ru(0001), and the second is hydroxylated monoclinic HfO₂(-111), with 2.3 terminal OH and 2.3 bridging OH per nm²", "Selective deposition: RuCp₂ [bis(cyclopentadienyl)ruthenium], with no inhibitor, on two surfaces. The first is bare Ru(0001), and the second is each member in turn"], "method": "Plane-wave PAW DFT, on periodic slabs. Learned potentials quenched any glass and proposed the poses and paths, and r²SCAN+rVV10 refined the lowest, so it gives the structures, bond lengths and charges. The other functionals' energies are single points on those structures, with hybrids only where the slab has a gap. A lower pose or path may exist, and only a few sorts of first reaction were searched.", "known_errors": "Such calculations failed our test of whether they predict a measured selectivity. A kinetic rule, which we fixed beforehand, turned their energies into a call of growth on one surface, on the other, or with no selectivity. It was right for 22 of 50 published cases (44%), where always saying “no selectivity” is right for 25. Of the 25 selective cases it got 6 and had 3 backwards, and it called 9 of the other 25 selective. Where all the functionals agreed it was right for 19 of 38. On 24 further cases it got 11, as does that same guess. This tests the slabs, the energies and that rule together, and says nothing of any one energy's accuracy. The simpler comparisons of rates that are given here weren't tested themselves, and neither they nor the methods' agreement should be read as a forecast of whether or where a film grows. Each surface is one small, ideal patch, which is taken to stay as it is. A rate is that of the most reactive site that was found, however scarce, so a face with few such sites can seem as reactive as one with many. Steps, grain boundaries, dirt, later reactions, the precursor's decomposition in the gas and the growth of nuclei are left out, so a ratio of first steps' rates isn't a film's selectivity. This method's transition states missed our check against measurements: r²SCAN+rVV10 put 18 of 19, mostly of small molecules on silicon and metals, lower against the gas than experiments do, and was off by 0.38 eV on average (76% of their mean size, or 3.7 decades in a rate at 250 °C), and rev-vdW-DF2 by 0.30 eV (59%). A second check judged r²SCAN+rVV10's mean errors by pass marks that we fixed beforehand. Its measurements are mostly of small molecules, and its desorptions mostly of weakly bound ones, near 200 K. The 55 free-energy barriers to desorption from metals were 22% off, mostly too high, which passes, but is no better than guessing one value for all (rev-vdW-DF2 was 30% off, mostly too low, and misses). Without Au and Ag r²SCAN+rVV10's error is 32%, which would miss. The 31 on bare oxides and graphite were 18% off, which passes (rev-vdW-DF2 was 29% off, and misses). The 20 prefactors of desorption were 1.5 decades off, mostly too high, which only just passes, but is no better than guessing one value for all. The 16 free-energy barriers to a first reaction on metals were 26% off, mostly too low, which misses (rev-vdW-DF2 was 26% off, mostly too low, and misses). The 14 free-energy barriers to a layer's decomposition on metals were 51% off, mostly too high, which misses, and is no better than guessing one value for all (rev-vdW-DF2 was 50% off, and misses). The worst was four times too high, in a perfect layer that left its fragments no free site, and 3 more layers gave no value. The 10 chances that a precursor reacts at a collision were 4.2 decades off, too high in 8, which misses, and is no better than guessing one value for all (rev-vdW-DF2 was 4.0 decades off, too high in 8, and misses). About half of those references are our estimates from the dose that saturates a face, whereas the calculation is for its best site. The 12 chances that H₂ or CH₄ reacts at a collision with a metal were 1.6 decades off, too high in 12, which passes (rev-vdW-DF2 was 1.0 decades off, too high in 10, and passes). The 43 full layers' densities were 27% off, which misses. On metals the outcome was right for 42 of 43 molecules that react on heating, and 18 of 27 that leave whole, which misses. Another 5 of its slowest cases hadn't ended. No rate was checked for a precursor of Mo, Ru or Hf, on a native oxide, or for any precursor on a layer.", "definitions": "Energies are electronic ones, in eV, with no zero-point term. A binding energy, a top and a reaction energy count from the surface and the molecule apart, and are negative where they lie lower. A reaction's top is its highest saddle, or what stands in for one, and its products may lie higher still. Its barrier is that top above the whole molecule's bound state, as it's given. No barrier was searched between that state and the gas or a path's start, so the desorption barrier is taken as the binding's size. A reaction's values are those of the site where its path was followed, and its product may lie lower at another. A table of the fastest reaction's rates takes each method's own fastest at each temperature. A star marks what is bound to the surface, and ·H a molecule or ligand that has taken up a hydrogen.", "rates": {"about": "Rates are by transition-state theory, from each named method's energies on r²SCAN+rVV10's structures, with a value for each temperature. The spread is the range of the methods' logarithms. rev-vdW-DF2 and optB88-vdW are close kin, so their agreement shows little. Gases are ideal, with their translation, rigid rotation, symmetry number and spin. Calculated vibrations are r²SCAN+rVV10's harmonic ones, of the whole molecule and of the surface's light atoms that it engages. A small imaginary one counts as real, and any under 50 cm⁻¹ is raised to that. Estimated vibrations come from a rule of ours, which turns a gas's rigid motions into soft vibrations and is fitted to calculated ones, so their prefactors are only typical ones. On 919 calculated states, most of them outside that fit, it misses the free energy's thermal part by 12% on average (about 13-fold in a rate at 280 °C), and by far more with bulky ligands, so it's shifted to match a like calculated state where there is one. Every site is taken to cover 0.2 nm², to match the calculated one, to ignore its neighbours and to trap each molecule that strikes it while it's empty. Desorption follows from that by detailed balance. “At once” marks a constant over kT/h, about 10¹³ s⁻¹, where this theory fails and no spread is given. A reaction's rate is how fast an unreacted site is converted for good, if that were its only reaction. A product can fall back until its by-product leaves, or until a further step uses it up, which is assumed to take a second. Only the time that a site spends unreacted is counted, so a rate can exceed that step's. An H atom that splits off an arriving molecule on a metal is assumed not to return. The rate includes the wait for a molecule, so it can't exceed the collisions, and methods that all reach that limit may still differ on the barrier. Tunnelling, other conformers and a weakly bound molecule's free gliding are left out, so the spread isn't the whole error. These are single steps on an ideal face, and not rates of growth.", "celsius": [150, 250, 350], "pressures_Pa": {"precursor": 10, "co-reactant": 100}}, "surfaces": {"Ru(0001)": {"is": "bare Ru(0001)", "work_function_eV": {"r²SCAN+rVV10": 5.15}}, "crystalline HfO₂": {"is": "hydroxylated monoclinic HfO₂(-111), with 2.3 terminal OH and 2.3 bridging OH per nm²", "note": "A terminal OH can lean over to bridge two Hf at almost no change of energy, so an adsorbate can move it. On the like face of ZrO₂ every OH is bridging.", "its_form_here": "These are the values of another form of the surface, 0.03 eV below the prepared one in r²SCAN+rVV10, to which it relaxed once a molecule was taken off.", "slab's_band_edges_from_the_vacuum_eV": {"r²SCAN+rVV10": {"highest_filled": -6.82, "lowest_empty": -1.99}, "HSE06-D3(BJ)": {"highest_filled": -7.52, "lowest_empty": -1.61}}}}, "precursor_on_the_clean_surfaces": {"Ru(0001)": {"cell": "1.01 nm², 64 atoms before the gas, 3×3 k-points and 510 eV", "doubts": ["Some of these results are doubtful; see the notes after them."], "whole_molecule": {"held_by": "3 bonds between its Ru and the face's Ru and 6 bonds between its C and the face's Ru", "shortest_distances_Å": {"its Ru to the face's Ru": 2.47, "its C to the face's Ru": 2.13}, "its_most_stretched_bond": "Ru–C, by 111%", "bader_charge_of_the_bound_molecule_e": -0.47, "binding_energy_eV": {"r²SCAN+rVV10": -2.71, "rev-vdW-DF2": -2.33, "optB88-vdW": -2.21, "spread": "0.50 eV (18%)"}, "vibrations": "calculated"}, "fastest_reaction_by_r²SCAN+rVV10_at_250_C": {"equation": "RuCp₂ → C₁₀H₉Ru* + H*, by C–H scission", "doubts": ["Some of these results are doubtful; see the notes after them."], "sort": "scission of one of its C–H bonds", "lengths_at_its_top_Å": {"C–H, parting": 1.55}, "bader_charge_of_the_gas's_atoms_at_its_end_e": -0.76, "vibrations": "calculated", "log10_prefactor_per_second_at_250_C": 12.5, "notes_on_the_results": {"doubts": ["By r²SCAN+rVV10 at 250 °C its H could return within a second, so its rate holds only if that H is carried off."]}}, "log10_rate_of_the_fastest_reaction_per_site_per_second": {"r²SCAN+rVV10": [4.2, 4.2, 4.1], "rev-vdW-DF2": [4.2, 4.2, 4.1], "optB88-vdW": [4.2, 4.2, 4.1], "spread": [0.0, 0.0, 0.0]}, "notes_on_the_results": {"doubts": ["The bound molecule comes within 2.9 Å of its periodic image, so its energy includes that contact.", "The bound molecule has a bond far longer than in the gas (Ru–C, by 111%), so it's only loosely called whole. Its binding, and the barriers that count from it, are those of a molecule that has already opened or partly come apart."]}}, "crystalline HfO₂": {"cell": "1.31 nm², 126 atoms before the gas, 1×1 k-points and 540 eV", "whole_molecule": {"held_by": "1 bond between its C and the face's Hf", "shortest_distances_Å": {"its C to the face's Hf": 2.87}, "bader_charge_of_the_bound_molecule_e": 0.03, "binding_energy_eV": {"r²SCAN+rVV10": -0.85, "rev-vdW-DF2": -0.65, "optB88-vdW": -0.83, "HSE06-D3(BJ)": -0.97, "ωB97M-V": -0.91, "spread": "0.32 eV (38%)"}, "vibrations": "calculated", "desorption": {"log10_prefactor_per_second_at_250_C": 16.3, "log10_rate_constant_per_second": {"r²SCAN+rVV10": [7.6, 9.3, 10.4], "rev-vdW-DF2": [9.9, 11.2, 12.0], "optB88-vdW": [7.8, 9.4, 10.5], "HSE06-D3(BJ)": [6.2, 8.1, 9.4], "ωB97M-V": [6.8, 8.6, 9.9], "spread": [3.7, 3.1, 2.6]}}}, "fastest_reaction_by_r²SCAN+rVV10_at_250_C": {"equation": "O–H* + RuCp₂ → O–Ru(C₅H₅)* + CpH (one of its paths)", "doubts": ["Some of these results are doubtful; see the notes after them."], "sort": "exchange of its C₅H₅ with the face's O–H", "lengths_at_its_top_Å": {"O–H, parting": 1.29, "H–C, forming": 1.33, "Ru–O, forming": 2.04}, "desorption_barrier_of_the_by_product_eV": {"r²SCAN+rVV10": 0.54, "rev-vdW-DF2": 0.53, "optB88-vdW": 0.59, "HSE06-D3(BJ)": 0.42, "ωB97M-V": 0.36, "spread": "0.23 eV (43%)"}, "vibrations": "calculated", "log10_prefactor_per_second_at_250_C": 12.5, "notes_on_the_results": {"doubts": ["A stretch of its way has no located saddle, and a higher one may lie there."]}}, "log10_rate_of_the_fastest_reaction_per_site_per_second": {"r²SCAN+rVV10": [-13.9, -11.3, -9.4], "rev-vdW-DF2": [-14.6, -11.9, -10.0], "optB88-vdW": [-11.5, -9.4, -7.9], "HSE06-D3(BJ)": [-14.4, -11.7, -9.9], "ωB97M-V": [-17.0, -13.8, -11.6], "spread": [5.5, 4.4, 3.7]}, "other_reactions": [{"equation": "RuCp₂ → Ru(C₅H₅)* + C₅H₅*", "doubts": ["Some of these results are doubtful; see the notes after them."], "notes_on_the_results": {"doubts": ["At 250 °C its product mostly falls back.", "Its reaction energy is that of a lower form of the product, to which no way was calculated."]}}, {"equation": "O–H* + RuCp₂ → O–Ru(C₅H₅)* + CpH (one of its paths)", "doubts": ["Its rate, and any one energy for its whole equation, let the by-product leave as the product takes its settled form, which has more bonds to the face. No barrier to that was searched for, so the rate is an upper limit."]}]}}, "co_reactant_on_the_clean_surface": {"Ru(0001)": {"cell": "1.01 nm², 64 atoms before the gas, 3×3 k-points and 510 eV", "doubts": ["Some of these results are doubtful; see the notes after them."], "whole_molecule": {"held_by": "2 bonds between its H and the face's Ru", "shortest_distances_Å": {"its H to the face's Ru": 1.7}, "its_most_stretched_bond": "H–H, by 28%", "bader_charge_of_the_bound_molecule_e": -0.07, "binding_energy_eV": {"r²SCAN+rVV10": -0.68, "rev-vdW-DF2": -0.51, "optB88-vdW": -0.43, "spread": "0.25 eV (37%)"}, "vibrations": "calculated", "desorption": {"log10_prefactor_per_second_at_250_C": 14.7, "log10_rate_constant_per_second": {"r²SCAN+rVV10": [7.1, 8.5, 9.5], "rev-vdW-DF2": [9.1, 10.2, 10.9], "optB88-vdW": [10.1, 11.0, 11.6], "spread": [3.0, 2.5, 2.1]}}}, "fastest_reaction_by_r²SCAN+rVV10_at_250_C": {"equation": "H₂ → H* + H*", "doubts": ["Some of these results are doubtful; see the notes after them."], "sort": "scission of its H–H bond", "lengths_at_its_top_Å": {"H–H, parting": 1.17}, "bader_charge_of_the_gas's_atoms_at_its_end_e": -0.56, "barrier_eV": {"r²SCAN+rVV10": 0.02, "rev-vdW-DF2": 0.03, "optB88-vdW": 0.04, "spread": "0.02 eV"}, "top_eV": {"r²SCAN+rVV10": -0.66, "rev-vdW-DF2": -0.48, "optB88-vdW": -0.38, "spread": "0.28 eV (42%)"}, "reaction_energy_eV": {"r²SCAN+rVV10": -1.38, "rev-vdW-DF2": -1.17, "optB88-vdW": -1.04, "spread": "0.34 eV (25%)"}, "vibrations": "calculated", "notes_on_the_results": {"doubts": ["By r²SCAN+rVV10 at 250 °C its H could return within a second, so its rate holds only if that H is carried off."]}}, "log10_rate_of_the_fastest_reaction_per_site_per_second": {"r²SCAN+rVV10": [6.3, 6.2, 6.2], "rev-vdW-DF2": [6.3, 6.2, 6.2], "optB88-vdW": [6.3, 6.2, 6.2], "spread": [0.0, 0.0, 0.0]}, "notes_on_the_results": {"doubts": ["The bound molecule has a bond far longer than in the gas (H–H, by 28%), so it's only loosely called whole."]}}}, "comparison": {"about": "These are calculated steps on ideal slabs, and no forecast of whether or where a film grows, even where the methods agree. A rule that we built on such steps called 22 of 50 published cases of selective deposition rightly (44%), where always saying “no selectivity” gets 25. What follows comes from the same states as the rates above. The precursor's uptake is how often an empty site gains it for at least a second. Where the bound molecule stays that long, every collision is assumed to count, less any that a calculated saddle before that state turns back. Otherwise it's the collisions times the chance of its likeliest reaction that leaves its central atom there. It has a range where a product can fall back or carry that atom off, or where the whole molecule, if it ignored its neighbours, would fill most sites but leaves within a second, as the further step that uses that state up takes a second or no time. Where r²SCAN+rVV10 has a by-product leave within that second, its calculated exit is the further step, and gives no range.", "log10_of_the_precursor's_uptake_on_Ru(0001)_over_that_on_crystalline HfO₂": {"r²SCAN+rVV10": [18.2, 15.4, 13.6], "rev-vdW-DF2": [18.8, 16.0, 14.1], "optB88-vdW": [15.7, 13.5, 12.0], "spread": [3.1, 2.5, 2.1]}, "at_250_C": "By r²SCAN+rVV10, on Ru(0001) the precursor binds by 2.7 eV and stays, and is assumed to be taken up at every collision, which is an upper limit, as any barrier on its way in is left out. On Ru(0001) its bound state already has a bond far longer than in the gas, and so is partly reacted. On crystalline HfO₂ the precursor is taken up by reacting (O–H* + RuCp₂ → O–Ru(C₅H₅)* + CpH (one of its paths)), at under 10^-10 s⁻¹. On crystalline HfO₂ part of that reaction's way has no calculated top, so the rate may be too high. Its calculated uptake is at least tenfold faster on Ru(0001) by all 3 methods."}}